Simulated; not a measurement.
{"material": "amorphous SiO₂/largely crystalline HfO₂ with an oxide layer of 50% Ge and 50% Ti", "family": "dipole layers between amorphous silica and largely crystalline hafnia", "design": {"dopant": "Ge", "codopant": "Ti", "share": 50}, "added_cations_1e14_per_cm2": {"Ge": 3.63, "Ti": 3.63}, "method": "Learned potentials made this structure. NEP89 quenched the two films, and PET-MAD relaxed them, and then, with every mass set to 25 u, melted the middle of the stack at 5000 K, held it at 3200 K for 4.5 ps, cooled it to 1400 K in 9 ps and then to 100 K, and relaxed it. r²SCAN at 500 eV (PAW, Γ point, dipole correction) then relaxed it for up to 12 steps, towards 0.12 eV/Å. Atoms tagged 0 stayed where the potentials put them, and those tagged 2 moved as one body. The undoped stacks' and crystalline oxides' values were calculated beforehand in the DFT code, with the same PAW files. A threshold shift is the vacuum step of a blank, which is the same stack with a layer of HfO₂, less this stack's.", "check_against_measurements": "This method missed its check: for six elements, differences between mean shifts were 0.32 V off, where 0.25 was allowed and predicting no change gives 0.44. That supports a large change's direction, and not its size. The other quantities are unchecked. No measured shift was compared for Ge. Measured with Ti alone, in other stacks: about +0.25 V for 1 nm of its oxide (Maeng et al., Applied Physics Letters 96, 082905, 2010).", "limits": "There is no silicon channel, gate metal or fixed charge, and the layer was put at the interface by hand. The potentials have no explicit long-range electrostatics. PET-MAD's energies favour large dipoles more than r²SCAN's do, so it probably exaggerates differences between layers. The slab's free faces can set its gap. The melt's height is fixed by an assumed volume for each oxide, which the added thickness mostly repeats.", "note": "This is one small glass. Its step scatters from glass to glass by 0.6 to 1.2 V, depending on the layer, so only the mean of many is a prediction. A state's shares are as the DFT code divides it among the atoms, and another division would give other shares.", "zero_of_the_shifts": "The blank only adds HfO₂ to HfO₂, which should shift nothing, yet its vacuum step lies 0.26 ± 0.05 V from that of the stack with no layer, for an unknown cause. So the zero of these shifts is unsure by about that much, and those from the blank were mostly more negative than the measured ones. This layer's mean shift is negative from the blank and positive from the stack with no layer, so the calculation doesn't show which way it moves a threshold.", "threshold_shift_of_all_cells_V": {"mean": -0.12, "standard_error": 0.07, "cells": 124, "mean_from_the_stack_with_no_layer": 0.134}, "r2SCAN": {"vacuum_step_hafnia_less_silica_eV": -0.983, "slab_gap_eV": 2.575, "highest_filled_state_shares": {"O": 0.96, "Si": 0.0, "Hf": 0.04, "Ge": 0.0, "Ti": 0.0}, "lowest_empty_state_shares": {"O": 0.18, "Si": 0.0, "Hf": 0.03, "Ge": 0.0, "Ti": 0.78}, "threshold_shift_V": -0.162, "largest_force_left_eV_per_angstrom": 0.086, "dopants": {"Ge": {"effective_coordination_number": 4.17, "oxygen_bond_angstrom": 1.783, "share_of_its_oxygens_on_Si": 0.41, "share_of_its_oxygens_on_Hf": 0.65}, "Ti": {"effective_coordination_number": 4.67, "oxygen_bond_angstrom": 1.893, "share_of_its_oxygens_on_Si": 0.18, "share_of_its_oxygens_on_Hf": 0.82}}, "Si_O_Si_bridges": 41, "oxygens_on_one_Si": 14, "O_O_bonds": 0}, "structure_from_the_learned_potentials": {"cell_angstrom": [10.5, 10.5, 29.0], "elements": "O O O O O O O O O Si O O Si Si O Si Si Si O O O O O O O Si O O O O O Si O O O O O O O O O O Si Si Si O Si O O O Si O O O Si Si O O Si Si Si O Si O Si Si O O Si O Si Si O Hf O O Hf Hf Hf O O Hf Hf O O O O Hf O O O O Hf Hf Hf Hf Hf O O O O Hf Hf O O O Hf O Hf O O O Hf Hf O O Hf O O Hf O Hf O O O Hf Hf O O O O O O Hf O O O O O O O O O O O Ge O Ti Ge Ge O O O Ti Ti O O O Ge O O Ti O O O O O O", "tags": "011011101101010001010010001001110010000111001101111111010001000001001111211122121221111211221111112221122222122211212222221212211111221222121111111111111111111111111111", "positions_angstrom": [[2.528, 2.356, 7.815], [2.915, 8.056, 10.935], [9.53, 0.771, 10.393], [9.384, 2.866, 5.542], [4.733, 3.911, 13.208], [2.903, 2.507, 12.176], [1.069, 0.768, 12.501], [5.701, 1.542, 8.2], [5.128, 2.267, 10.898], [1.667, 7.92, 9.945], [9.777, 0.232, 5.812], [0.766, 6.733, 10.515], [1.121, 2.605, 8.589], [8.319, 1.582, 11.068], [4.651, 5.591, 5.272], [5.046, 5.304, 8.427], [5.757, 1.38, 6.587], [9.806, 9.775, 9.845], [10.267, 6.33, 7.628], [7.418, 0.553, 11.952], [6.161, 8.542, 7.93], [0.676, 4.146, 8.432], [7.461, 7.188, 17.997], [8.3, 8.687, 6.26], [2.06, 7.514, 8.413], [2.782, 2.344, 6.196], [4.485, 8.864, 12.888], [6.246, 7.569, 5.487], [6.214, 5.723, 7.395], [7.165, 7.224, 10.087], [0.865, 9.341, 9.975], [10.242, 5.686, 11.16], [2.756, 3.814, 5.508], [6.211, 10.37, 6.113], [7.496, 2.269, 9.87], [10.495, 1.789, 7.748], [9.468, 9.701, 8.266], [2.093, 6.323, 6.103], [4.251, 1.66, 5.974], [5.228, 9.054, 10.33], [1.423, 1.986, 10.08], [7.104, 7.855, 12.645], [6.706, 8.83, 6.433], [8.045, 3.649, 6.129], [3.98, 9.189, 11.374], [2.477, 10.411, 15.106], [3.29, 5.213, 6.091], [9.11, 6.493, 11.996], [3.238, 0.131, 11.14], [4.8, 6.64, 9.303], [4.519, 2.536, 12.383], [5.606, 4.041, 9.218], [5.142, 6.014, 14.981], [0.599, 4.635, 12.043], [1.117, 7.121, 7.142], [8.368, 3.312, 13.549], [1.428, 1.684, 5.548], [7.371, 4.934, 5.3], [9.78, 4.975, 8.394], [2.13, 1.301, 11.379], [6.162, 5.963, 5.789], [6.855, 2.518, 6.152], [9.676, 9.382, 6.696], [8.59, 4.231, 7.568], [10.389, 1.69, 6.116], [5.851, 7.887, 9.385], [3.717, 4.89, 7.621], [0.492, 8.458, 6.45], [8.062, 7.599, 11.386], [9.353, 5.08, 9.936], [5.941, 2.498, 9.51], [4.126, 5.867, 16.329], [3.449, 9.099, 23.728], [3.004, 2.538, 16.583], [0.587, 3.044, 19.486], [8.577, 2.402, 18.718], [1.7, 2.698, 23.297], [1.7, 7.947, 23.295], [5.862, 8.121, 14.128], [6.951, 6.658, 23.664], [3.515, 0.555, 20.037], [3.449, 5.283, 22.197], [5.2, 7.946, 23.296], [5.013, 8.783, 15.963], [3.035, 7.091, 16.359], [6.872, 5.3, 20.05], [9.485, 8.109, 19.6], [10.453, 0.034, 22.197], [10.368, 5.432, 20.14], [9.074, 2.656, 16.4], [10.447, 3.849, 23.721], [5.198, 9.414, 21.908], [1.798, 1.364, 19.311], [5.238, 0.685, 19.008], [5.179, 4.57, 19.293], [9.462, 8.688, 15.391], [7.119, 2.5, 16.9], [0.929, 4.571, 17.283], [10.45, 6.66, 23.664], [3.451, 1.409, 23.67], [1.7, 4.163, 21.906], [3.123, 9.406, 16.65], [0.234, 8.743, 18.301], [8.702, 9.418, 21.904], [1.702, 1.436, 21.716], [8.703, 6.688, 21.71], [8.7, 2.696, 23.29], [10.451, 9.101, 23.721], [6.701, 9.014, 17.155], [6.947, 3.847, 23.717], [5.196, 1.435, 21.71], [6.951, 1.408, 23.661], [8.633, 6.347, 19.601], [1.554, 4.875, 19.267], [5.2, 6.686, 21.712], [0.872, 8.416, 16.257], [5.198, 2.697, 23.291], [8.699, 4.166, 21.902], [8.705, 1.438, 21.708], [10.449, 5.282, 22.195], [1.702, 6.685, 21.712], [6.95, 0.031, 22.195], [10.298, 0.321, 19.837], [3.45, 3.85, 23.723], [8.929, 5.076, 17.947], [6.949, 5.283, 22.195], [3.45, 0.032, 22.201], [5.829, 2.774, 18.584], [1.123, 1.809, 17.324], [3.014, 3.029, 18.559], [3.414, 5.171, 20.045], [1.898, 9.865, 18.316], [1.703, 9.411, 21.904], [8.701, 7.95, 23.292], [7.145, 0.325, 19.999], [3.45, 6.658, 23.667], [10.45, 1.408, 23.667], [5.197, 4.164, 21.901], [7.514, 7.7, 15.518], [6.95, 9.099, 23.721], [9.02, 9.341, 17.148], [6.939, 9.873, 14.512], [5.364, 2.844, 15.706], [1.15, 6.85, 18.278], [3.896, 0.8, 17.269], [6.727, 0.776, 13.537], [7.658, 2.046, 14.373], [10.212, 3.098, 17.661], [8.703, 1.149, 19.879], [1.164, 0.732, 14.26], [7.062, 4.572, 16.126], [1.376, 5.515, 14.686], [1.632, 2.433, 14.724], [8.079, 6.014, 16.649], [1.104, 6.363, 16.394], [5.075, 1.294, 13.303], [5.29, 9.266, 18.521], [8.789, 2.762, 12.083], [5.795, 4.258, 14.631], [4.96, 5.721, 17.714], [3.366, 4.461, 16.132], [0.951, 4.088, 13.762], [7.225, 4.456, 13.553], [8.96, 8.828, 10.837], [9.762, 6.62, 15.882], [9.733, 3.842, 14.216], [6.73, 0.571, 17.262], [10.19, 10.351, 14.576]]}, "structure_after_r2SCAN": {"cell_angstrom": [10.5, 10.5, 29.0], "elements": "O O O O O O O O O Si O O Si Si O Si Si Si O O O O O O O Si O O O O O Si O O O O O O O O O O Si Si Si O Si O O O Si O O O Si Si O O Si Si Si O Si O Si Si O O Si O Si Si O Hf O O Hf Hf Hf O O Hf Hf O O O O Hf O O O O Hf Hf Hf Hf Hf O O O O Hf Hf O O O Hf O Hf O O O Hf Hf O O Hf O O Hf O Hf O O O Hf Hf O O O O O O Hf O O O O O O O O O O O Ge O Ti Ge Ge O O O Ti Ti O O O Ge O O Ti O O O O O O", "tags": "011011101101010001010010001001110010000111001101111111010001000001001111211122121221111211221111112221122222122211212222221212211111221222121111111111111111111111111111", "positions_angstrom": [[2.528, 2.356, 7.815], [2.898, 8.102, 10.888], [9.527, 0.839, 10.386], [9.384, 2.866, 5.542], [4.61, 4.051, 13.019], [2.894, 2.517, 12.072], [1.091, 0.744, 12.434], [5.701, 1.542, 8.2], [5.18, 2.257, 10.882], [1.639, 7.971, 9.919], [9.777, 0.232, 5.812], [0.703, 6.819, 10.5], [1.121, 2.605, 8.589], [8.325, 1.683, 11.043], [4.651, 5.591, 5.272], [5.046, 5.304, 8.427], [5.757, 1.38, 6.587], [9.802, 9.841, 9.839], [10.267, 6.33, 7.628], [7.414, 0.67, 11.932], [6.161, 8.542, 7.93], [0.676, 4.146, 8.432], [7.09, 7.536, 17.835], [8.3, 8.687, 6.26], [2.06, 7.514, 8.413], [2.782, 2.344, 6.196], [4.402, 9.089, 12.759], [6.246, 7.569, 5.487], [6.214, 5.723, 7.395], [7.154, 7.28, 10.094], [0.86, 9.401, 9.946], [10.178, 5.774, 11.129], [2.756, 3.814, 5.508], [6.211, 10.37, 6.113], [7.529, 2.327, 9.806], [10.495, 1.789, 7.748], [9.468, 9.701, 8.266], [2.093, 6.323, 6.103], [4.251, 1.66, 5.974], [5.206, 9.102, 10.247], [1.356, 2.024, 10.069], [7.097, 8.044, 12.639], [6.706, 8.83, 6.433], [8.045, 3.649, 6.129], [3.934, 9.291, 11.232], [2.292, 10.722, 15.097], [3.29, 5.213, 6.091], [9.051, 6.565, 11.977], [3.204, 0.201, 10.91], [4.803, 6.637, 9.308], [4.481, 2.606, 12.307], [5.598, 4.046, 9.217], [4.872, 6.286, 14.727], [0.539, 4.705, 11.988], [1.117, 7.121, 7.142], [8.201, 3.574, 13.438], [1.428, 1.684, 5.548], [7.371, 4.934, 5.3], [9.78, 4.975, 8.394], [2.109, 1.324, 11.316], [6.162, 5.963, 5.789], [6.855, 2.518, 6.152], [9.676, 9.382, 6.696], [8.59, 4.231, 7.568], [10.389, 1.69, 6.116], [5.837, 7.896, 9.372], [3.717, 4.89, 7.621], [0.492, 8.458, 6.45], [8.032, 7.701, 11.387], [9.317, 5.125, 9.917], [5.96, 2.51, 9.488], [3.789, 6.17, 16.047], [3.074, 9.47, 23.484], [2.785, 2.909, 16.36], [0.296, 3.439, 19.236], [8.236, 2.807, 18.561], [1.324, 3.07, 23.054], [1.325, 8.319, 23.051], [5.678, 8.267, 14.001], [6.576, 7.03, 23.42], [3.167, 0.945, 19.816], [3.074, 5.655, 21.953], [4.825, 8.318, 23.052], [4.829, 9.15, 15.667], [2.791, 7.456, 16.159], [6.486, 5.646, 19.811], [9.181, 8.446, 19.324], [10.078, 0.405, 21.953], [10.014, 5.808, 19.903], [8.796, 2.918, 16.263], [10.072, 4.22, 23.477], [4.823, 9.785, 21.664], [1.462, 1.734, 19.076], [4.91, 1.088, 18.842], [4.786, 4.891, 19.08], [9.066, 9.054, 15.132], [6.851, 2.829, 16.781], [0.584, 4.976, 17.035], [10.075, 7.031, 23.42], [3.076, 1.78, 23.426], [1.325, 4.534, 21.662], [3.08, 9.776, 16.65], [-0.078, 9.118, 18.038], [8.327, 9.789, 21.66], [1.327, 1.808, 21.472], [8.328, 7.06, 21.466], [8.324, 3.068, 23.046], [10.076, 9.472, 23.478], [6.424, 9.352, 16.956], [6.572, 4.218, 23.473], [4.821, 1.806, 21.466], [6.576, 1.779, 23.417], [8.264, 6.71, 19.382], [1.208, 5.338, 19.024], [4.824, 7.057, 21.468], [0.458, 8.726, 16.013], [4.823, 3.069, 23.047], [8.324, 4.537, 21.659], [8.33, 1.809, 21.464], [10.074, 5.654, 21.952], [1.327, 7.056, 21.468], [6.575, 0.402, 21.951], [9.951, 0.702, 19.592], [3.075, 4.221, 23.479], [8.59, 5.416, 17.764], [6.574, 5.654, 21.951], [3.075, 0.403, 21.957], [5.529, 3.086, 18.455], [0.867, 2.197, 17.112], [2.775, 3.472, 18.31], [3.057, 5.587, 19.814], [1.599, 10.224, 18.112], [1.328, 9.783, 21.66], [8.326, 8.321, 23.048], [6.811, 0.622, 19.753], [3.074, 7.029, 23.423], [10.075, 1.779, 23.423], [4.822, 4.535, 21.657], [7.171, 7.939, 15.426], [6.575, 9.47, 23.477], [8.66, 9.679, 16.912], [6.993, 10.062, 14.465], [5.035, 3.21, 15.604], [0.862, 7.241, 18.045], [3.668, 1.226, 17.132], [6.696, 0.961, 13.488], [7.446, 2.352, 14.288], [9.946, 3.486, 17.458], [8.349, 1.505, 19.651], [1.002, 0.959, 14.175], [6.823, 4.85, 15.88], [1.054, 6.026, 14.44], [1.414, 2.712, 14.534], [7.76, 6.34, 16.457], [0.763, 6.805, 16.127], [5.026, 1.416, 13.301], [4.784, 9.647, 18.151], [8.73, 2.902, 12.05], [5.601, 4.514, 14.438], [4.631, 5.93, 17.416], [2.964, 4.818, 15.752], [0.745, 4.42, 13.765], [7.042, 4.693, 13.336], [8.956, 8.909, 10.843], [9.385, 6.952, 15.664], [9.514, 4.188, 14.145], [6.438, 0.914, 17.085], [9.944, 10.723, 14.434]]}, "run_times": ["melt and quench of 2 cells with the learned potential PET-MAD, 64 runs (168 atoms): 2,103 to 5,665 s each on 4 vCPUs (AMD EPYC, Intel Xeon).", "r²SCAN relaxation, 126 runs (168 atoms): 106 to 608 s each on 16 vCPUs (AMD EPYC, Intel Xeon).", "HSE06 single point, 4 runs (168 atoms): 455 to 755 s each on 16 vCPUs (AMD EPYC)."]}